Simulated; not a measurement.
{"formula": "EuYPd2", "space_group": "Amm2", "property": "Bader charges", "method": {"name": "r²SCAN, with Bader's analysis of the density", "program": "our DFT code", "known_error": "In our tests on over 100 crystals, our DFT code's and VASP's mean charges of an element differed by 0.01 e in the median, and by about 0.3 e at most, in perchlorates, where our DFT code's match a calculation with all the electrons."}, "notes": ["Sites are numbered by element in the order of the structure's list, and are given only where an element's atoms differ by 0.05 e or more.", "A Bader charge is not an oxidation state: in a salt it's usually smaller, and in an alloy it also counts how the atoms share the space.", "Our own script averages the atoms' charges, and gives any maximum of the density on a bond between two like atoms of a non-metal or metalloid to those atoms.", "Electrons between the atoms, as in an electride, count as an atom's unless the density has a maximum there.", "The remaining notes are on the crystal's structure and ground state.", "r²SCAN puts Eu's filled 4f levels too high, which narrows the gap of a compound of divalent Eu or closes it, and its volume can be 5% too small. It also binds trivalent Eu too weakly, by about 0.6 eV for each Eu atom beyond its usual error, in our test against measurement.", "r²SCAN can choose the wrong magnetic order in a metal."], "caution": "The crystal's structure or ground state is in some doubt; see the notes after the results.", "structure": {"cell": {"a": 4.441, "b": 3.876, "c": 10.91}, "sites": [["Eu", "2a", 0, 0, 0], ["Y", "2b", 0.5, 0, 0.276], ["Pd", "2a", 0, 0, 0.7254], ["Pd", "2b", 0.5, 0, 0.5607]], "relaxed_in": "r²SCAN", "starting_structure": "a calculated one from the Open Quantum Materials Database"}, "values": {"mean_charges_e": {"Eu": 1.24, "Y": 1.66, "Pd": -1.45}, "charges_of_unlike_sites_e": {"Pd1": -1.49, "Pd2": -1.4}, "mean_basin_volumes_Å3": {"Eu": 20.1, "Y": 17.2, "Pd": 28.3}}, "ground_state": {"method": "r²SCAN", "program": "our DFT code", "energy_above_hull_meV_per_atom": 26, "magnetic_order": "antiferromagnetic", "kind_of_order_is_decided_in_this_method": false}, "notes_on_the_results": {"notes": ["The remaining notes are on the crystal's structure and ground state.", "Another structure of this formula, one from Alexandria in space group P4/mmm, lies 8 meV per atom below the crystal.", "The magnetic order is undecided, since the lowest states are too close to rank with confidence."]}, "run_times": {"this_property": ["Our DFT code, r²SCAN single point with Bader charges (8 atoms, 1,080 k-points, spin-polarised): 2.5 min on 16 vCPUs (Intel Xeon)."]}}